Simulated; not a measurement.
{"material": "Mo₃Ga on ZnS(110)", "family": "metallic compounds on III–V and II–VI semiconductors", "design": {"semiconductor": "ZnS", "face": "(110)", "contact": "Mo3Ga"}, "name": "Mo₃Ga on ZnS(110)", "semiconductor": "ZnS", "semiconductor_face": "(110)", "contact": "Mo3Ga", "contact_structure": "relaxed from COD 4003990", "contact_space_group": "Pm-3n", "spin": "none, so any magnetic order is left out", "terminating_element": null, "segregated_element": null, "method": "Periodic cells of alternating semiconductor and contact, each with two interfaces and its own orientation of the contact, which takes the strain. The learned potential PET-MAD chose each cell's endings and arrangement. Our DFT code then relaxed all but the semiconductor's middle in r²SCAN (PAW, 480 eV). A barrier joins r²SCAN's Fermi level to the bulk's HSE06 band edges through the electrostatic potential in that middle, with spin–orbit coupling in the valence edge. It and the interface energy are means of the cell's two interfaces. The interface energy is against the bulk semiconductor and the strained contact, whose strain energy is the learned potential's, at the chemical potentials given, and against the pure element for any added atoms. A relaxation has settled once its forces are under 0.12 eV/Å and the next step promises under 0.03 eV, or once they are under 0.35 eV/Å and two steps have gained under 0.03 eV.", "check_against_measurements": {"summary": "This method failed its comparison with measurements on such contacts. Against 47 published barriers of cleanly laid contacts on III–V crystals, nearly all pure metals and two on an antimony-covered face, it was 0.30 eV off (root mean square), and 0.19 eV too low on average. The difference between two contacts on one crystal was 0.22 eV off, which is worse than the 0.17 eV of predicting none, though the difference between two semiconductors under one metal did beat that. These compounds, the ordered alloys and interface energies are unchecked. So these values are this method's, and aren't known to be a real contact's.", "properties": {}}, "notes": ["with one cell, the barrier is that of the arrangement found, and another search could give a different one", "every interface is clean and at 0 K; the search lets the outer 3 to 4 Å of each crystal mix, which for a reactive metal can take up most or all of the contact, as that may be only 11 Å thick", "the search is short and can miss the lowest arrangement, and the barriers have no image lowering or band bending", "the k-mesh is shifted to leave out the zone's centre, so states at a band's very edge aren't sampled; a negative barrier means that the Fermi level lies in the band, and its size is rough", "VASP supplied the band edges' small steps from the k-mesh to the true extrema, and the spin–orbit shift", "the comparison with measurements above has no II–VI crystal; in a separate one, electron barriers on ZnS, ZnTe and CdTe were nearly 0.4 eV too low"], "caution": "Some of these results are doubtful; see the notes after them.", "electron_barrier_eV": 1.23, "hole_barrier_eV": 2.13, "hse06_band_gap_eV": 3.36, "interface_energy_J_per_m2": 1.63, "values_are": "means over the cells", "cells_without_a_result": 0, "barrier_standard_error_eV": 0.14, "barrier_standard_error_is": "from the 0.14 eV by which such a contact's cells usually scatter", "chemical_potentials_against_the_elements_eV": {"Zn": -0.98, "S": -0.98, "Mo": -0.13, "Ga": -0.38}, "cells": [{"contact_face": "(110)", "contact_strains_percent": [-5.5, -5.5], "area_angstrom2": 61.6, "formula": "Ga16Mo51S42Zn36", "electron_barrier_eV": 1.23, "hole_barrier_eV": 2.13, "interface_energy_J_per_m2": 1.63, "k_mesh": [4, 4, 1], "largest_force_eV_per_angstrom": 0.032, "relaxation_settled": true, "thickest_mixed_layer_angstrom": 1.0, "contact_atoms": 67, "contact_atoms_over_3.6_angstrom_from_the_semiconductors": 44, "structure_from_the_learned_potential": {"lattice_angstrom": [[3.81, 5.388, 0.0], [-7.62, 5.388, 0.0], [2.048, 2.414, 40.41]], "species": ["Mo", "Mo", "Mo", "Mo", "Ga", "Ga", "Ga", "Ga", "Mo", "Mo", "Mo", "Mo", "Mo", "S", "Mo", "Mo", "Zn", "Zn", "S", "S", "S", "S", "S", "Zn", "S", "Zn", "Zn", "Zn", "Zn", "Zn", "S", "S", "S", "S", "S", "S", "Zn", "Zn", "Zn", "S", "S", "S", "Zn", "Zn", "Zn", "S", "S", "S", "Zn", "Zn", "Zn", "S", "S", "S", "Zn", "Zn", "Zn", "S", "S", "S", "Zn", "Zn", "Zn", "S", "S", "S", "Zn", "Zn", "Zn", "S", "S", "S", "Zn", "Zn", "Zn", "S", "S", "S", "Zn", "Zn", "Zn", "Zn", "Zn", "Zn", "S", "S", "S", "S", "S", "S", "S", "Zn", "Mo", "S", "Mo", "Mo", "Mo", "Mo", "Mo", "Mo", "Mo", "Ga", "Ga", "Ga", "Ga", "Mo", "Mo", "Mo", "Mo", "Mo", "Mo", "Mo", "Mo", "Mo", "Mo", "Mo", "Mo", "Ga", "Ga", "Ga", "Ga", "Mo", "Mo", "Mo", "Mo", "Mo", "Mo", "Mo", "Mo", "Mo", "Mo", "Mo", "Mo", "Ga", "Ga", "Ga", "Ga", "Mo", "Mo", "Mo", "Mo", "Mo", "Mo", "Mo", "Mo"], "cartesian_positions_angstrom": [[-4.274, 6.756, -15.566], [-3.341, 4.015, -15.468], [-0.523, 4.069, -15.446], [0.413, 1.291, -15.408], [-5.73, 4.675, -14.68], [1.84, 3.335, -14.575], [-1.906, 6.126, -14.562], [-1.899, 1.979, -14.453], [-3.287, 8.181, -13.577], [-0.48, 8.097, -13.519], [0.408, 5.339, -13.442], [3.183, 5.21, -13.409], [-4.092, 5.813, -13.033], [-6.443, 6.655, -12.963], [-2.068, 4.151, -12.912], [1.928, 3.186, -11.904], [1.626, 7.03, -11.78], [-1.808, 6.73, -11.766], [-3.56, 9.4, -11.442], [-0.184, 4.109, -11.402], [-3.978, 3.982, -11.392], [-5.692, 6.989, -9.716], [1.902, 6.647, -9.512], [-7.487, 5.511, -9.517], [-1.927, 6.632, -9.456], [-3.934, 5.457, -9.466], [-0.02, 5.328, -9.353], [-5.665, 8.108, -7.666], [-1.943, 2.69, -7.643], [-1.921, 8.091, -7.62], [-3.77, 9.489, -7.657], [-3.844, 4.045, -7.629], [-0.004, 3.969, -7.538], [-1.914, 6.737, -5.724], [-5.696, 6.757, -5.751], [-1.914, 1.347, -5.73], [-3.814, 5.384, -5.705], [-7.606, 5.406, -5.709], [-0.007, 5.394, -5.688], [-3.81, 4.041, -3.81], [-3.81, 9.429, -3.81], [0.0, 4.041, -3.81], [-1.905, 8.082, -3.81], [-5.715, 8.082, -3.81], [-1.905, 2.694, -3.81], [-1.905, 6.735, -1.905], [-5.715, 6.735, -1.905], [-1.905, 1.347, -1.905], [-3.81, 5.388, -1.905], [-3.81, 10.776, -1.905], [0.0, 5.388, -1.905], [-3.81, 4.041, 0.0], [-3.81, 9.429, 0.0], [0.0, 4.041, 0.0], [-1.905, 8.082, 0.0], [-5.715, 8.082, 0.0], [-1.905, 2.694, 0.0], [-1.905, 6.735, 1.905], [-5.715, 6.735, 1.905], [-1.905, 1.347, 1.905], [-3.81, 5.388, 1.905], [-7.62, 5.388, 1.905], [0.0, 5.388, 1.905], [-3.81, 4.041, 3.81], [-3.81, 9.429, 3.81], [0.0, 4.041, 3.81], [-1.905, 8.082, 3.81], [-5.715, 8.082, 3.81], [-1.905, 2.694, 3.81], [-1.942, 6.728, 5.742], [-5.699, 6.721, 5.672], [-1.886, 1.371, 5.753], [-3.824, 5.348, 5.722], [-7.604, 5.382, 5.732], [-0.002, 5.433, 5.685], [-3.869, 3.929, 7.613], [0.049, 4.069, 7.573], [-3.793, 9.475, 7.693], [-5.678, 8.104, 7.527], [-1.861, 2.745, 7.662], [-1.98, 8.019, 7.7], [-4.024, 5.513, 9.233], [0.139, 5.479, 9.363], [-7.542, 5.6, 9.465], [-5.722, 6.934, 9.444], [-1.961, 6.449, 9.504], [-1.857, 1.508, 9.646], [0.242, 4.654, 11.675], [-3.45, 10.443, 11.84], [-4.08, 5.208, 11.857], [-0.952, 8.024, 11.884], [-1.551, 2.072, 11.991], [-1.896, 5.838, 12.031], [-5.182, 7.978, 12.394], [-2.904, 8.419, 13.177], [2.215, 4.92, 13.224], [0.156, 6.48, 13.41], [-3.264, 3.75, 13.684], [0.6, 1.133, 13.771], [-0.47, 3.735, 13.813], [-4.25, 6.34, 13.954], [-1.857, 5.766, 14.872], [-1.728, 1.746, 14.937], [1.979, 3.053, 14.995], [-5.584, 4.427, 15.008], [3.464, 5.099, 15.787], [0.55, 5.073, 15.82], [-0.336, 7.801, 15.833], [-3.242, 7.762, 15.873], [-3.692, 5.096, 16.737], [0.091, 2.388, 16.776], [-5.617, 6.435, 16.75], [-1.793, 3.758, 16.75], [2.492, 3.755, 17.638], [-1.312, 6.445, 17.622], [-2.276, 9.135, 17.646], [1.536, 6.43, 17.626], [-3.702, 7.116, 18.562], [0.113, 4.425, 18.568], [0.106, 0.373, 18.568], [-3.699, 3.07, 18.556], [-5.125, 5.097, 19.469], [-1.32, 2.401, 19.469], [1.532, 2.4, 19.474], [-2.27, 5.093, 19.465], [-1.792, 7.789, 20.378], [2.015, 5.094, 20.398], [-3.702, 9.136, 20.389], [0.114, 6.442, 20.39], [0.58, 1.063, 21.313], [-3.212, 3.75, 21.292], [-4.178, 6.445, 21.288], [-0.365, 3.744, 21.31], [-5.606, 4.432, 22.188], [-1.794, 1.725, 22.23], [2.015, 3.079, 22.226], [-1.783, 5.775, 22.202], [-3.219, 7.794, 23.1], [0.589, 5.088, 23.157], [3.432, 5.092, 23.167], [-0.362, 7.794, 23.127], [-3.691, 5.096, 23.995], [0.105, 2.408, 24.065], [-5.609, 6.446, 24.026], [-1.776, 3.763, 24.037]]}, "structure_relaxed_in_r2scan": {"lattice_angstrom": [[3.81, 5.388, 0.0], [-7.62, 5.388, 0.0], [1.974, 2.42, 40.534]], "species": ["Mo", "Mo", "Mo", "Mo", "Ga", "Ga", "Ga", "Ga", "Mo", "Mo", "Mo", "Mo", "Mo", "S", "Mo", "Mo", "Zn", "Zn", "S", "S", "S", "S", "S", "Zn", "S", "Zn", "Zn", "Zn", "Zn", "Zn", "S", "S", "S", "S", "S", "S", "Zn", "Zn", "Zn", "S", "S", "S", "Zn", "Zn", "Zn", "S", "S", "S", "Zn", "Zn", "Zn", "S", "S", "S", "Zn", "Zn", "Zn", "S", "S", "S", "Zn", "Zn", "Zn", "S", "S", "S", "Zn", "Zn", "Zn", "S", "S", "S", "Zn", "Zn", "Zn", "S", "S", "S", "Zn", "Zn", "Zn", "Zn", "Zn", "Zn", "S", "S", "S", "S", "S", "S", "S", "Zn", "Mo", "S", "Mo", "Mo", "Mo", "Mo", "Mo", "Mo", "Mo", "Ga", "Ga", "Ga", "Ga", "Mo", "Mo", "Mo", "Mo", "Mo", "Mo", "Mo", "Mo", "Mo", "Mo", "Mo", "Mo", "Ga", "Ga", "Ga", "Ga", "Mo", "Mo", "Mo", "Mo", "Mo", "Mo", "Mo", "Mo", "Mo", "Mo", "Mo", "Mo", "Ga", "Ga", "Ga", "Ga", "Mo", "Mo", "Mo", "Mo", "Mo", "Mo", "Mo", "Mo"], "cartesian_positions_angstrom": [[-4.235, 6.755, -15.572], [-3.315, 4.028, -15.477], [-0.493, 4.074, -15.44], [0.459, 1.307, -15.404], [-5.692, 4.668, -14.675], [1.861, 3.352, -14.585], [-1.854, 6.142, -14.585], [-1.875, 1.985, -14.467], [-3.274, 8.167, -13.571], [-0.454, 8.114, -13.515], [0.463, 5.335, -13.41], [3.21, 5.206, -13.404], [-4.051, 5.808, -13.014], [-6.452, 6.704, -12.965], [-2.064, 4.191, -12.904], [1.908, 3.26, -11.919], [1.577, 7.079, -11.757], [-1.781, 6.749, -11.763], [-3.57, 9.396, -11.44], [-0.203, 4.124, -11.371], [-3.979, 3.96, -11.368], [-5.709, 6.972, -9.705], [1.892, 6.662, -9.5], [-7.503, 5.505, -9.505], [-1.927, 6.633, -9.45], [-3.935, 5.463, -9.486], [-0.02, 5.331, -9.337], [-5.675, 8.087, -7.666], [-1.951, 2.7, -7.641], [-1.919, 8.093, -7.627], [-3.784, 9.473, -7.649], [-3.848, 4.052, -7.625], [-0.006, 3.966, -7.52], [-1.915, 6.74, -5.719], [-5.702, 6.749, -5.738], [-1.917, 1.348, -5.722], [-3.816, 5.385, -5.709], [-7.614, 5.402, -5.716], [-0.01, 5.4, -5.688], [-3.81, 4.041, -3.81], [-3.81, 9.429, -3.81], [0.0, 4.041, -3.81], [-1.905, 8.082, -3.81], [-5.715, 8.082, -3.81], [-1.905, 2.694, -3.81], [-1.905, 6.735, -1.905], [-5.715, 6.735, -1.905], [-1.905, 1.347, -1.905], [-3.81, 5.388, -1.905], [-3.81, 10.776, -1.905], [0.0, 5.388, -1.905], [-3.81, 4.041, 0.0], [-3.81, 9.429, 0.0], [0.0, 4.041, 0.0], [-1.905, 8.082, 0.0], [-5.715, 8.082, 0.0], [-1.905, 2.694, 0.0], [-1.905, 6.735, 1.905], [-5.715, 6.735, 1.905], [-1.905, 1.347, 1.905], [-3.81, 5.388, 1.905], [-7.62, 5.388, 1.905], [0.0, 5.388, 1.905], [-3.81, 4.041, 3.81], [-3.81, 9.429, 3.81], [0.0, 4.041, 3.81], [-1.905, 8.082, 3.81], [-5.715, 8.082, 3.81], [-1.905, 2.694, 3.81], [-1.931, 6.728, 5.733], [-5.691, 6.718, 5.664], [-1.879, 1.369, 5.745], [-3.813, 5.349, 5.722], [-7.599, 5.383, 5.731], [0.005, 5.434, 5.684], [-3.85, 3.931, 7.602], [0.058, 4.062, 7.559], [-3.781, 9.467, 7.674], [-5.671, 8.101, 7.521], [-1.847, 2.736, 7.666], [-1.96, 8.023, 7.698], [-4.01, 5.524, 9.223], [0.156, 5.452, 9.376], [-7.521, 5.578, 9.468], [-5.711, 6.938, 9.436], [-1.94, 6.451, 9.476], [-1.838, 1.489, 9.64], [0.208, 4.622, 11.67], [-3.413, 10.412, 11.824], [-4.044, 5.246, 11.855], [-0.859, 8.058, 11.852], [-1.503, 2.097, 11.957], [-1.887, 5.92, 12.018], [-5.039, 8.021, 12.41], [-2.788, 8.373, 13.131], [2.236, 4.926, 13.241], [0.222, 6.478, 13.368], [-3.29, 3.756, 13.688], [0.544, 1.112, 13.754], [-0.517, 3.718, 13.806], [-4.287, 6.337, 13.988], [-1.867, 5.802, 14.843], [-1.743, 1.762, 15.002], [1.908, 3.042, 15.008], [-5.615, 4.424, 15.028], [3.441, 5.098, 15.788], [0.512, 5.088, 15.829], [-0.361, 7.813, 15.825], [-3.282, 7.782, 15.89], [-3.724, 5.111, 16.773], [0.074, 2.408, 16.84], [-5.653, 6.446, 16.801], [-1.826, 3.772, 16.795], [2.469, 3.772, 17.66], [-1.346, 6.453, 17.644], [-2.31, 9.133, 17.688], [1.513, 6.439, 17.657], [-3.728, 7.132, 18.629], [0.089, 4.446, 18.625], [0.077, 0.38, 18.638], [-3.73, 3.073, 18.609], [-5.148, 5.106, 19.525], [-1.345, 2.421, 19.532], [1.51, 2.412, 19.544], [-2.303, 5.102, 19.534], [-1.822, 7.805, 20.447], [1.986, 5.108, 20.468], [-3.728, 9.154, 20.455], [0.085, 6.457, 20.459], [0.552, 1.081, 21.383], [-3.234, 3.764, 21.37], [-4.211, 6.45, 21.364], [-0.402, 3.755, 21.377], [-5.634, 4.442, 22.263], [-1.824, 1.727, 22.305], [1.989, 3.098, 22.299], [-1.804, 5.796, 22.285], [-3.251, 7.812, 23.205], [0.566, 5.101, 23.268], [3.417, 5.097, 23.272], [-0.39, 7.81, 23.237], [-3.724, 5.12, 24.084], [0.073, 2.432, 24.147], [-5.65, 6.472, 24.153], [-1.809, 3.784, 24.125]]}}], "notes_on_the_results": {"notes": ["in cell 1 the two interfaces together are rich in the semiconductor's anions, as the search could choose among a face's endings and add atoms; a real contact with fewer to draw on could have another barrier", "the chemical potentials given are in the middle of the range that the two crystals allow; the search could add or remove atoms at those, as if from a reservoir, and the interface energy includes what that gained; had the two crystals been their only source, with pure elements left over, the same cells would give about 2.4 J/m², or less if those elements reacted in turn", "the calculated gap is 0.2 to 0.4 eV narrower than the measured one"]}, "run_times": ["structure search with the learned potential PET-MAD (145 atoms): 768 s on 16 vCPUs (AMD EPYC).", "r²SCAN relaxation in our DFT code (145 atoms): 262 s on 16 vCPUs (AMD EPYC).", "r²SCAN single point in our DFT code (145 atoms): 1,437 s on 16 vCPUs (Intel Xeon)."]}